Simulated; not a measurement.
{"formula": "K2Li2ThSe4", "space_group": "C2/m", "property": "effective masses", "method": {"name": "r²SCAN+rVV10 without spin–orbit coupling or phonons, as the bare bands' conductivity masses, averaged over each edge's carriers at 300 K", "program": "The DFT code and BoltzTraP2 26.3.1", "known_error": "We have no test on the bands of thorium, whose masses depend strongly on the functional."}, "notes": ["A carrier's mass is the harmonic mean over directions.", "The distance to the next band is the least at one k-point, among the states within 0.1 eV of the edge.", "Values are capped at 50 mₑ. A heavier mass is only rough, and the interpolation's noise can make it far too light.", "In reality an actinide's 5f bands are much changed by spin–orbit coupling and by correlation, which are left out, so the figures for any edge that is made of them are only a rough guide.", "Coordinates of k are in the reciprocal axes of the conventional cell.", "The remaining notes are on the crystal's structure and ground state.", "The gap in r²SCAN+rVV10 is typically 20 to 30% too narrow, by our tests."], "values": {"electron_mass_mₑ": 0.91, "electron_masses_by_direction_mₑ": {"along b": 0.58, "along c": 0.65, "normal to the bc plane": "over 50"}, "electron_density_of_states_mass_mₑ": 2.0, "effective_density_of_conduction_states_at_300_K_per_cm3": 7.2e+19, "conduction_bottom_at": "zone-boundary point k = (1, 0, 0)", "distance_to_the_next_conduction_band_eV": 0.81, "hole_mass_mₑ": 1.8, "hole_masses_by_direction_mₑ": {"at 18° from [10−1]": 1.4, "along b": 1.7, "at 21° from [101]": 2.8}, "hole_density_of_states_mass_mₑ": 5.8, "effective_density_of_valence_states_at_300_K_per_cm3": 3.5e+20, "valence_top_at": "zone-boundary point k = (1, 0, 0)", "distance_to_the_next_valence_band_eV": 0.0}, "structure": {"cell": {"a": 15.486, "b": 4.279, "c": 7.764, "beta": 110.66}, "sites": [["K", "4i", 0.1387, 0, 0.5633], ["Li", "4i", 0.316, 0, 0.01], ["Th", "2a", 0, 0, 0], ["Se", "4i", 0.1994, 0, 0.1786], ["Se", "4i", 0.4822, 0, 0.2421]], "relaxed_in": "r²SCAN+rVV10", "starting_structure": "a calculated one from the Alexandria database"}, "ground_state": {"method": "r²SCAN+rVV10", "program": "dft", "energy_above_hull_meV_per_atom": 12, "magnetic_order": "none"}, "notes_on_the_results": {"notes": ["Electrons, whose edge lies at the zone-boundary point k = (1, 0, 0): 0.58 mₑ along b, 0.65 along c and 150 normal to the bc plane, with a harmonic mean of 0.91. Their density-of-states mass, with all bands and valleys, is 2.02 mₑ. At the edge's own wavevector, the next band lies 0.91 eV higher. Among the states within 0.1 eV of the edge, that vertical distance falls to about 0.81 eV."]}, "run_times": {"this_property": ["r²SCAN+rVV10 single point with band energies, 5 runs (9 atoms, 48 k-points): from 5 s (bands at 69 k-points) to 13 s (bands at 320 k-points) on 16 vCPUs, summing to 47 s.", "r²SCAN+rVV10 single point with band energies (9 atoms, 48 k-points, bands at 1 k-point): 11 s on 4 vCPUs (Intel Xeon).", "BoltzTraP2, band interpolation and Boltzmann transport (9 atoms, 5 bands, 605 irreducible k-points): 9 s on 4 vCPUs (AMD EPYC).", "Together these used 14 vCPU-minutes."]}}